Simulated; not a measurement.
{"formula": "MgCoP2O7", "space_group": "C2", "property": "a calculation that gave no result", "of": {"calculation": "the Raman spectrum"}, "method": {"name": "the Raman spectrum, for the crystal as relaxed in r²SCAN+U (U = 2.3 eV on Co)", "program": "dft"}, "notes": ["The remaining notes are on the crystal's structure and ground state.", "In our tests on oxides, the gap in r²SCAN with a U missed measured ones by 0.5 eV on average, and was about as often too wide as too narrow.", "r²SCAN+U can choose the wrong magnetic order, or give one to a crystal that really has none."], "structure": {"cell": {"a": 6.492, "b": 8.298, "c": 4.509, "beta": 103.4}, "sites": [["Mg", "2a", 0, 0, 0], ["Co", "2a", 0, 0.6224, 0], ["P", "4c", 0.2183, 0.3165, 0.4072], ["O", "2b", 0, 0.3363, 0.5], ["O", "4c", 0.1212, 0.8126, 0.2872], ["O", "4c", 0.2154, 0.1629, 0.2242], ["O", "4c", 0.2364, 0.4671, 0.2195]], "relaxed_in": "r²SCAN+U (U = 2.3 eV on Co)", "starting_structure": "a calculated one from the Materials Project"}, "ground_state": {"method": "r²SCAN+U", "program": "dft", "energy_above_hull_meV_per_atom": 5, "magnetic_order": "antiferromagnetic"}, "notes_on_the_results": {"notes": ["The electrons, or their response, did not reach self-consistency."]}, "run_times": {"this_calculation": ["r²SCAN+U finite-difference Γ-point phonons with their ground state, with its SCF unconverged, 2 runs (22 atoms, 45 k-points, spin-polarised): 8.3 to 31 min each on 16 vCPUs (Intel Xeon)."]}}